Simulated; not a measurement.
{"material": "Pm-3m ErMg(111) on R-3m PtTe(0001)", "family": "joints between two conductors", "design": {"substrate": "PtTe", "film": "ErMg", "fit": 1}, "method": "One abrupt interface between two stoichiometric slabs in vacuum, at 0 K, with the film strained to the substrate. Indices are on the axes of each space group's standard setting. Each crystal was relaxed beforehand in r²SCAN+rVV10 in VASP. The learned potential PET-MAD ranked its faces and endings, and with D3 chose the arrangement, and but for magnetic metals and some other magnets set the film's thinning and inner displacements and each slab's far face, which DFT holds as they are. r²SCAN+rVV10 in our DFT code (PAW, 480 eV, dipole correction) relaxed up to 6 Å on each side of the interface, and the same atoms of each slab alone, for up to three pairs of endings. The values are those of the pair with the highest work of separation less the cost of its two cuts, which is the potential's less what the bare slabs gain in DFT.", "check_against_measurements": {"summary": "The works were compared with published values for 30 pairs. The 6 pairs of solid elements, whose values rest on estimated surface energies, were 0.27 J/m² off (root mean square), but the 24 of a metal on a carbide, nitride or boride, mostly measured as liquid drops and then raised by 28% (the median by which the solid metals' calculated surface energies exceed their liquids' measured surface tensions), were 1.3 J/m² too high on average, and their differences hardly beat predicting none (1.15 against 1.26 J/m²). The work functions of 41 faces, nearly all of elements, were 0.31 eV off, and 0.11 eV too low on average. Works between other compounds, and the distance, are unchecked. About a fifth of the library was added after this comparison: most of its magnets, ordered alloys and semimetals, every crystal of over 24 atoms, and those with Pr, Nd or a noble gas.", "properties": {"work of separation": {"bar": "missed, with an error in a change of 1.18 J/m², against a bar of 0.45 and 1.44 for predicting no change", "least_change_taken_as_resolved": "1.45 J/m²"}, "contact potential": {"bar": "missed, with an error in a change of 0.41 eV, against a bar of 0.30 and 0.82 for predicting no change", "least_change_taken_as_resolved": "0.45 eV"}}}, "warnings": ["The 4f electrons of Er are held in the core, as for a trivalent atom, by pslibrary's PAW files with an added f projector that was set by agreement with VASP.", "Nothing tests whether the two crystals would react, or whether this interface could be grown. Other faces, endings or oxygen contents can give very different values."], "caution": "Some of these results are doubtful; see the notes after them.", "substrate": {"formula": "PtTe", "space_group": "R-3m", "lattice_lengths_A": [3.96, 3.96, 20.328], "face": "(0001)", "cells_in_the_ending": 1, "outer_planes_before_relaxing": "Te, Pt at 1.2 Å, Pt at 2.7 Å", "bare_work_function_eV": 4.78}, "film": {"formula": "ErMg", "space_group": "Pm-3m", "lattice_lengths_A": [3.749, 3.749, 3.749], "face": "(111)", "cells_in_the_ending": 1, "outer_planes_before_relaxing": "Er, Mg at 1.1 Å, Er at 2.2 Å", "note": "The lattice lengths are the unstrained crystal's, and the bare levels the strained film's.", "bare_work_function_eV": 2.82}, "fit": "4 cells of ErMg(111) on 7 of PtTe(0001), with [1-10] along [41-50], in 95.1 Å² and 104 atoms; the film is strained by −1.2% and −1.2% in the plane and +0.4% along its normal", "values": {"work_of_separation_J_per_m2": 2.78, "shortest_distance_across_A": 2.67, "contact_potential_eV": -1.96}, "standard_errors": {}, "definitions": {"work_of_separation_J_per_m2": "The energy to part the interface into two relaxed slabs, with the film still strained.", "shortest_distance_across_A": "The shortest distance between an atom of the substrate and one of the film.", "contact_potential_eV": "The film's work function less the substrate's, on the bare faces that join."}, "search": ["the learned potential PET-MAD, with D3's dispersion, relaxed 32 placings of 2 pairs of endings, and has a work of separation of 2.14 J/m² for this one", "PtTe ends, before relaxing and in one cell of its face, in Te, Pt at 1.2 Å, Pt at 2.7 Å", "ErMg ends, before relaxing and in one cell of its face, in Er, Mg at 1.1 Å, Er at 2.2 Å", "the potential has no spin, and was given Y in place of Er"], "other_endings": ["in the same DFT with ErMg ending in Mg, Er at 1.1 Å, Mg at 2.2 Å, which ranks 1.12 J/m² behind: contact potential −1.15 eV and work of separation 1.65 J/m² (its joined cell's furthest atom, of Mg, moved 0.70 Å)"], "bonding": "shortest distance across 2.67 Å (Er–Pt, the film's atom first); contacts within 1.17 times their covalent radii and 0.7 Å of both atoms' shortest: Er–Pt 13.7 per nm² at 2.67–3.43 Å, Mg–Te 9.5 per nm² at 2.78–3.19 Å, Er–Te 22.1 per nm² at 2.88–3.51 Å", "structure": {"cell_A": [[-1.98, 10.288, 0.0], [-7.92, -6.859, 0.0], [0.0, 0.0, 38.4]], "symbols": "Te Pt Pt Te Te Pt Pt Te Te Pt Pt Te Te Pt Pt Te Te Pt Pt Te Te Pt Pt Te Te Pt Pt Te Te Pt Pt Te Te Pt Pt Te Te Pt Pt Te Te Pt Pt Te Te Pt Pt Te Te Pt Pt Te Te Pt Pt Te Mg Er Mg Er Mg Er Mg Er Mg Er Mg Er Mg Er Mg Er Mg Er Mg Er Mg Er Mg Er Mg Er Mg Er Mg Er Mg Er Mg Er Mg Er Mg Er Mg Er Mg Er Mg Er Mg Er Mg Er", "substrate_atoms": 56, "positions_from_the_learned_potential_A": [[-3.97, -0.0, 6.98], [-5.95, -1.15, 8.22], [-3.96, -2.29, 9.7], [-5.94, -3.43, 10.96], [-5.99, -1.17, 13.56], [-4.05, -2.35, 14.83], [-3.81, 0.02, 16.3], [-5.67, -1.29, 17.53], [-5.95, 3.43, 6.98], [-7.93, 2.28, 8.22], [-5.94, 1.14, 9.7], [-7.92, 0.0, 10.96], [-7.89, 2.15, 13.8], [-5.79, 1.09, 14.91], [-5.93, 3.23, 16.43], [-6.81, 1.72, 18.66], [-1.99, 3.43, 6.98], [-3.97, 2.28, 8.22], [-1.98, 1.14, 9.7], [-3.96, 0.0, 10.96], [-3.84, 2.36, 13.8], [-1.91, 1.33, 15.14], [-1.98, 3.7, 16.58], [-3.26, 3.86, 19.12], [-3.97, 6.86, 6.98], [-5.95, 5.71, 8.22], [-3.96, 4.57, 9.7], [-5.94, 3.43, 10.96], [-5.99, 5.63, 13.65], [-4.03, 4.59, 15.06], [-4.28, 6.9, 16.47], [-6.22, 5.46, 17.63], [-5.95, -3.43, 6.98], [-7.93, -4.58, 8.22], [-7.92, 4.57, 9.7], [-0.0, 0.0, 10.96], [-7.86, -4.53, 13.77], [-7.93, 4.45, 14.96], [-6.01, -3.5, 16.26], [-7.96, -4.48, 17.79], [-7.93, -0.0, 6.98], [-1.99, 5.71, 8.22], [-7.92, -2.29, 9.7], [-1.98, 3.43, 10.96], [-2.08, 5.76, 13.72], [-7.94, -2.2, 14.93], [-7.67, 0.06, 16.47], [-2.02, 6.25, 17.39], [-0.01, -0.0, 6.98], [-1.99, -1.15, 8.22], [-1.98, 8.0, 9.7], [-3.96, 6.86, 10.96], [-1.97, -1.05, 13.89], [-1.99, 8.0, 15.14], [-9.83, 3.4, 16.47], [-1.92, -1.0, 18.22], [-1.9, -0.73, 31.42], [-1.9, 7.27, 30.37], [-4.87, 6.7, 29.55], [-1.9, -0.73, 28.34], [-1.89, 7.28, 27.16], [-4.86, 6.71, 26.11], [-1.89, -0.73, 25.02], [-1.89, 7.29, 23.99], [-4.9, 6.73, 22.78], [-1.96, -0.73, 21.63], [-1.73, 7.37, 20.98], [-4.38, 6.67, 19.52], [-2.89, 4.41, 31.42], [-0.91, 2.13, 30.37], [-3.88, 1.56, 29.55], [-2.88, 4.42, 28.34], [-0.9, 2.13, 27.16], [-3.87, 1.56, 26.11], [-2.88, 4.42, 25.02], [-0.87, 2.12, 23.9], [-3.82, 1.58, 22.66], [-2.86, 4.49, 21.98], [-1.08, 2.2, 20.72], [-3.93, 1.09, 18.85], [-5.86, -4.16, 31.42], [-5.86, 3.84, 30.37], [-8.83, 3.27, 29.55], [-5.86, -4.16, 28.34], [-5.85, 3.85, 27.16], [-8.82, 3.28, 26.11], [-5.85, -4.15, 25.02], [-5.89, 3.84, 23.89], [-8.85, 3.2, 22.66], [-5.9, -4.24, 21.65], [-5.82, 3.82, 20.64], [-9.13, 3.33, 19.22], [-6.85, 0.99, 31.42], [-4.87, -1.3, 30.37], [-7.84, -1.87, 29.55], [-6.84, 0.99, 28.34], [-4.86, -1.3, 27.16], [-7.83, -1.87, 26.11], [-6.84, 0.99, 25.02], [-4.87, -1.29, 23.9], [-7.78, -1.86, 22.65], [-6.73, 0.98, 21.73], [-4.91, -1.47, 20.67], [-8.05, -1.77, 19.26]], "relaxed_positions_A": [[-3.97, -0.0, 6.98], [-5.95, -1.15, 8.22], [-3.96, -2.29, 9.7], [-5.94, -3.43, 10.96], [-5.91, -1.16, 13.61], [-4.0, -2.39, 14.96], [-2.56, -0.71, 16.73], [-5.3, -0.94, 17.11], [-5.95, 3.43, 6.98], [-7.93, 2.28, 8.22], [-5.94, 1.14, 9.7], [-7.92, 0.0, 10.96], [-7.97, 2.34, 13.73], [-6.06, 1.09, 15.0], [-6.81, 3.05, 16.84], [-6.29, 1.5, 19.2], [-1.99, 3.43, 6.98], [-3.97, 2.28, 8.22], [-1.98, 1.14, 9.7], [-3.96, 0.0, 10.96], [-4.05, 2.33, 13.8], [-1.94, 1.46, 15.06], [-1.97, 3.84, 16.67], [-3.09, 3.97, 19.21], [-3.97, 6.86, 6.98], [-5.95, 5.71, 8.22], [-3.96, 4.57, 9.7], [-5.94, 3.43, 10.96], [-5.95, 5.66, 13.72], [-4.04, 4.57, 15.12], [-3.99, 6.89, 16.36], [-6.76, 5.24, 18.53], [-5.95, -3.43, 6.98], [-7.93, -4.58, 8.22], [-7.92, 4.57, 9.7], [-0.0, 0.0, 10.96], [-7.83, -4.45, 13.64], [-7.93, 4.6, 14.99], [-5.96, -3.42, 16.48], [-8.0, -4.43, 17.69], [-7.93, -0.0, 6.98], [-1.99, 5.71, 8.22], [-7.92, -2.29, 9.7], [-1.98, 3.43, 10.96], [-2.03, 5.75, 13.87], [-7.88, -2.23, 14.98], [-7.9, 0.02, 16.48], [-1.96, 7.25, 18.14], [-0.01, -0.0, 6.98], [-1.99, -1.15, 8.22], [-1.98, 8.0, 9.7], [-3.96, 6.86, 10.96], [-2.02, -0.92, 13.96], [-1.96, 8.12, 15.06], [-9.85, 3.51, 16.42], [-2.47, 0.18, 19.21], [-1.88, -0.62, 31.43], [-1.88, 7.38, 30.38], [-4.84, 6.81, 29.56], [-1.87, -0.62, 28.35], [-1.87, 7.39, 27.17], [-4.84, 6.82, 26.12], [-1.87, -0.61, 25.04], [-1.87, 7.38, 24.01], [-4.86, 6.8, 22.69], [-1.84, -0.64, 21.93], [-1.95, 7.3, 20.92], [-4.9, 7.46, 18.81], [-2.87, 4.53, 31.43], [-0.89, 2.24, 30.38], [-3.85, 1.67, 29.56], [-2.86, 4.53, 28.35], [-0.88, 2.24, 27.17], [-3.85, 1.67, 26.12], [-2.86, 4.53, 25.04], [-0.87, 2.25, 23.94], [-3.88, 1.65, 22.8], [-2.79, 4.53, 22.02], [-1.02, 2.29, 20.68], [-4.09, 2.01, 16.97], [-5.84, -4.05, 31.43], [-5.84, 3.95, 30.38], [-8.8, 3.38, 29.56], [-5.83, -4.05, 28.35], [-5.83, 3.96, 27.17], [-8.8, 3.39, 26.12], [-5.83, -4.04, 25.04], [-5.84, 3.97, 23.98], [-8.81, 3.46, 22.72], [-5.78, -4.06, 21.45], [-5.62, 3.85, 20.8], [-8.98, 3.14, 18.95], [-6.83, 1.1, 31.43], [-4.85, -1.19, 30.38], [-7.81, -1.76, 29.56], [-6.82, 1.1, 28.35], [-4.84, -1.19, 27.17], [-7.81, -1.76, 26.12], [-6.82, 1.1, 25.04], [-4.84, -1.18, 23.95], [-7.74, -1.78, 22.64], [-6.94, 1.16, 21.98], [-4.9, -0.93, 20.73], [-7.76, -1.65, 18.81]], "largest_force_eV_per_A": 0.067}, "notes_on_the_results": {"known_limit": "The crystals have begun to react or mix, which the values include, where atoms have lost at least half of their shortest bonds to their own crystal and are bonded to the other: 3 Te of PtTe (from Pt to Er) and 1 Er of ErMg (from Mg to Pt). Where our DFT code holds a lanthanide's 4f shell in the core, it uses pslibrary's PAW files with an added f projector. That projector was set by agreement with VASP, so a repeat in VASP isn't wholly independent.", "warnings": ["The joined cell has rearranged, moving an atom of Te in PtTe by 2.4 Å and an atom of Er in ErMg by 2.7 Å, and another search could end elsewhere."]}, "run_times": ["structure search with the learned potential PET-MAD and D3 (104 atoms): 237 s on 16 vCPUs (AMD EPYC).", "r²SCAN+rVV10 relaxation of a slab in our DFT code, 5 runs (48 to 104 atoms): 63 to 719 s each on 16 vCPUs (AMD EPYC, Intel Xeon).", "r²SCAN+rVV10 single point of a slab in our DFT code, 5 runs (48 to 104 atoms): 87 to 335 s each on 16 vCPUs (AMD EPYC, Intel Xeon)."]}